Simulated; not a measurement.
{"formula": "Sc3Pt2CuIn3", "space_group": "P-62m", "property": "relaxed structure and formation energy", "method": {"name": "r²SCAN", "program": "dft", "known_error": "On alloys and other crystals with few anions or none in our tests, it missed measured formation enthalpies by 0.05 eV per atom and volumes by 1.5% on average. Its competing phases and elements may have used any of our builds. Put on one zero, their energies agreed within 0.13 meV per atom in nine of ten, but about one magnetic run in fifty ended in another state."}, "notes": ["A learned potential took the relaxation's first steps, and DFT finished it. No distortion of lower symmetry was looked for, except any that an order of spins or orbitals brings, so the crystal may be unstable against one.", "The values with spin–orbit coupling rest on a further run, with no atom moved. All the others leave it out.", "The hull is built from a list of measured and predicted phases of these elements, in the same method. Most of those were relaxed by a learned potential and then loosely by DFT, which in a few left the potential's cell as it was.", "In our tests the cohesive energies of 22 transition metals missed by 0.4 eV per atom on average, and a compound carries its elements' errors in proportion.", "The states at the Fermi level are averaged over about 0.1 eV.", "The formation energy is relative to hcp Sc (ferromagnetic in r²SCAN, unlike the real metal; the moments lower that metal by about 40 meV per Sc atom), fcc Pt, fcc Cu and tetragonal In.", "Our list of phases has no other structure of this formula, so none was compared."], "structure": {"cell": {"a": 7.584, "c": 3.4}, "sites": [["Sc", "3f", 0.4039, 0, 0], ["Pt", "2d", "1/3", "2/3", 0.5], ["Cu", "1a", 0, 0, 0], ["In", "3g", 0.7356, 0, 0.5]], "relaxed_in": "r²SCAN", "before_relaxation": {"source": "a calculated one from the Open Quantum Materials Database", "space_group": "P-62m", "cell": {"a": 7.598, "c": 3.459}, "sites": [["Sc", "3f", 0.4044, 0, 0], ["Pt", "2d", "1/3", "2/3", 0.5], ["Cu", "1a", 0, 0, 0], ["In", "3g", 0.7364, 0, 0.5]]}}, "values": {"formation_energy_eV_per_atom": -0.879, "energy_above_hull_meV_per_atom": 0, "cohesive_energy_eV_per_atom": 4.72, "band_gap_eV": 0.0, "states_at_fermi_level_per_eV_per_atom": 0.38, "unenhanced_sommerfeld_coefficient_mJ_per_K2_per_mol_of_atoms": 0.91, "density_g_per_cm3": 9.15, "volume_Å3_per_atom": 18.82, "magnetic_order": "none", "formation_energy_with_spin_orbit_eV_per_atom": -0.875, "band_gap_with_spin_orbit_eV": 0.0, "states_at_fermi_level_with_spin_orbit_per_eV_per_atom": 0.34, "dimensions_of_bonding": 3, "is_polar": false, "nearest_neighbours_Å": {"Cu–In": 2.63, "Pt–In": 2.83, "Sc–Pt": 2.87}, "neighbours": {"Sc": "4 Pt at 2.87 Å, 6 In (2 at 3.04 and 4 at 3.19 Å), 1 Cu at 3.06 Å and 2 Sc at 3.40 Å", "Pt": "3 In at 2.83 Å, 6 Sc at 2.87 Å and 2 Pt at 3.40 Å", "Cu": "6 In at 2.63 Å and 3 Sc at 3.06 Å", "In": "2 Cu at 2.63 Å, 2 Pt at 2.83 Å and 6 Sc (2 at 3.04 and 4 at 3.19 Å)"}, "shortest_distances_of_other_pairs_Å": {"Cu–Cu": 3.4, "In–In": 3.4}, "lowest_mixture_of_other_formulas": [{"formula": "Sc3Pt2In3", "space_group": "P-62m", "share_of_atoms": 0.667, "formation_energy_eV_per_atom": -0.958, "structure_is_from": "OQMD"}, {"formula": "ScCu4In", "space_group": "F-43m", "share_of_atoms": 0.167, "formation_energy_eV_per_atom": -0.3, "structure_is_from": "the Materials Project"}, {"formula": "ScPtIn", "space_group": "P-62m", "share_of_atoms": 0.167, "formation_energy_eV_per_atom": -1.027, "structure_is_from": "the Materials Project"}], "energy_above_that_mixture_meV_per_atom": -19}, "notes_on_the_results": {"notes": ["The relaxed crystal is itself among the listed phases, one from OQMD.", "No lower state came from starting with parallel spins."]}, "run_times": {"relaxation_and_ground_state": ["The learned potential PET-MAD, first guess at the structure, which DFT may not use (9 atoms): 13 s on 4 vCPUs (Intel Xeon).", "r²SCAN single point, 5 runs (9 atoms): from 10 s (250 k-points, light settings) to 22 s (735 k-points) on 4 vCPUs (AMD EPYC), summing to 79 s.", "r²SCAN relaxation (9 atoms, 275 k-points, 3 steps): 16 s on 4 vCPUs (AMD EPYC).", "r²SCAN relaxation (9 atoms, 735 k-points, 4 steps): 13 s on 16 vCPUs (AMD EPYC).", "r²SCAN single point with band energies (9 atoms, 324 k-points, bands at 140 k-points): 11 s on 16 vCPUs (AMD EPYC).", "r²SCAN single point with density of states (9 atoms, 144 k-points, 1,152-point k-mesh for the density of states): 24 s on 4 vCPUs (AMD EPYC).", "r²SCAN+SOC single point with density of states (9 atoms, 144 k-points, 1,152-point k-mesh for the density of states): 24 s on 16 vCPUs (AMD EPYC).", "Together these used 22 vCPU-minutes."]}}